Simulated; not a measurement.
{"formula": "IBrCl5", "space_group": "C2", "property": "electric field gradients and quadrupole couplings", "method": {"name": "r²SCAN+rVV10", "program": "dft", "known_error": "In our tests on 74 crystals, 83 quadrupole couplings of various elements lay typically 10% from the measured ones, and within 25% four times in five, though small ones can be far off."}, "notes": ["The gradients are for atoms at rest. Vzz is the tensor's principal value of largest size. A coupling is the size of eQVzz/h, for the isotope's tabulated quadrupole moment Q (Stone, IAEA, INDC(NDS)-0833, 2021). A site's number counts its element's sites in the structure's order.", "Spin–orbit coupling is left out, which can move the gradients at and beside I. In our tests it moved some heavy elements' by next to nothing, and Bi's in Bi₂Se₃ by over half.", "The remaining notes are on the crystal's structure and ground state.", "The gap of a halide in r²SCAN+rVV10 is typically 25 to 35% too narrow, by our tests."], "caution": "Some of these results are doubtful; see the notes after them.", "values": {"sites": {"I1": {"Vzz_1e21_V_per_m2": -170, "asymmetry": 0.1, "isotope": "127I", "quadrupole_coupling_size_MHz": 2824, "highest_NQR_line_MHz": 845}, "I2": {"Vzz_1e21_V_per_m2": 5.73, "asymmetry": 0.07, "isotope": "127I", "quadrupole_coupling_size_MHz": 95.3, "highest_NQR_line_MHz": 28.6}, "Br": {"Vzz_1e21_V_per_m2": 127, "asymmetry": 0.06, "isotope": "79Br", "quadrupole_coupling_size_MHz": 947, "highest_NQR_line_MHz": 474}, "Cl1": {"Vzz_1e21_V_per_m2": -25.4, "asymmetry": 0.52, "Vzz_axis": "at 89° to its shortest bond (to Br)", "isotope": "35Cl", "quadrupole_coupling_size_MHz": 50.3, "highest_NQR_line_MHz": 26.2}, "Cl2": {"Vzz_1e21_V_per_m2": -27.0, "asymmetry": 0.54, "Vzz_axis": "at 89° to its shortest bond (to Br)", "isotope": "35Cl", "quadrupole_coupling_size_MHz": 53.3, "highest_NQR_line_MHz": 27.9}, "Cl3": {"Vzz_1e21_V_per_m2": 36.0, "asymmetry": 0.15, "Vzz_axis": "towards a neighbouring I", "isotope": "35Cl", "quadrupole_coupling_size_MHz": 71.2, "highest_NQR_line_MHz": 35.7}, "Cl4": {"Vzz_1e21_V_per_m2": 18.5, "asymmetry": 0.93, "Vzz_axis": "towards a neighbouring I", "isotope": "35Cl", "quadrupole_coupling_size_MHz": 36.6, "highest_NQR_line_MHz": 20.8}, "Cl5": {"Vzz_1e21_V_per_m2": 24.6, "asymmetry": 0.22, "Vzz_axis": "towards a neighbouring I", "isotope": "35Cl", "quadrupole_coupling_size_MHz": 48.6, "highest_NQR_line_MHz": 24.5}, "Cl6": {"Vzz_1e21_V_per_m2": 23.7, "asymmetry": 0.21, "Vzz_axis": "towards a neighbouring I", "isotope": "35Cl", "quadrupole_coupling_size_MHz": 46.9, "highest_NQR_line_MHz": 23.6}}}, "structure": {"cell": {"a": 9.748, "b": 12.311, "c": 7.595, "beta": 100.91}, "sites": [["I", "2a", 0, 0, 0], ["I", "2b", 0, 0.1688, 0.5], ["Br", "4c", 0.0041, 0.5694, 0.7511], ["Cl", "2a", 0, 0.4494, 0], ["Cl", "2b", 0, 0.6873, 0.5], ["Cl", "4c", 0.1116, 0.8702, 0.8483], ["Cl", "4c", 0.1235, 0.1675, 0.8393], ["Cl", "4c", 0.1617, 0.3099, 0.4394], ["Cl", "4c", 0.166, 0.0281, 0.4456]], "relaxed_in": "r²SCAN+rVV10", "starting_structure": "a calculated one from the Alexandria database"}, "ground_state": {"method": "r²SCAN+rVV10", "program": "dft", "energy_above_hull_meV_per_atom": 57, "magnetic_order": "none"}, "notes_on_the_results": {"notes": ["By Löwdin's projections, Cl1's p orbital along the axis of Vzz holds 1.99 electrons, and the two across it 1.56 each on average; Cl2's p orbital along the axis of Vzz holds 1.99 electrons, and the two across it 1.55 each on average; Cl3's p orbital along the axis of Vzz holds 1.34 electrons, and the two across it 1.95 each on average. These counts move charge from anions to cations, so they compare only between sites with like neighbours, and to about 0.03 electron. In our tests such counts followed large changes of a gradient, but not always those of about 10%.", "Where the asymmetry is near 1, Vzz's sign and axis say little."]}, "run_times": {"this_property": ["r²SCAN+rVV10 single point with electric field gradients (14 atoms, 80 k-points): 17 s on 16 vCPUs (AMD EPYC).", "r²SCAN+rVV10 single point (14 atoms, 80 k-points): 28 s on 16 vCPUs (Intel Xeon).", "Together these used 12 vCPU-minutes."]}}